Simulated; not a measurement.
{"formula": "CeGdZn2As2O2", "space_group": "P4mm", "property": "Bader charges", "method": {"name": "r²SCAN, with Bader's analysis of the density", "program": "our DFT code", "known_error": "In our tests on over 100 crystals, our DFT code's and VASP's mean charges of an element differed by 0.01 e in the median, and by about 0.3 e at most, in perchlorates, where our DFT code's match a calculation with all the electrons."}, "notes": ["A Bader charge is not an oxidation state: in a salt it's usually smaller, and in an alloy it also counts how the atoms share the space.", "Our own script averages the atoms' charges, and gives any maximum of the density on a bond between two like atoms of a non-metal or metalloid to those atoms.", "The remaining notes are on the crystal's structure and ground state.", "r²SCAN leaves the 4f electron of trivalent Ce at the Fermi level, which can make an insulator a metal. A partly filled 4f shell has several states in r²SCAN, and a calculation can end in one that is up to 0.1 eV per atom above the lowest.", "Beside the open 4f shell of trivalent Ce, Eu or Yb, the gap in r²SCAN usually opens at the 4f levels, and was 4 to 8 times too narrow in our tests on five oxides.", "r²SCAN can choose the wrong magnetic order, or give one to a crystal that really has none."], "caution": "The crystal's structure or ground state is in some doubt; see the notes after the results.", "values": {"mean_charges_e": {"Ce": 1.99, "Gd": 2.06, "Zn": 0.51, "As": -1.19, "O": -1.35}, "mean_basin_volumes_Å3": {"Ce": 18.8, "Gd": 16.2, "Zn": 14.0, "As": 27.9, "O": 12.9}}, "structure": {"cell": {"a": 4.01, "c": 8.981}, "sites": [["Ce", "1a", 0, 0, 0], ["Gd", "1b", 0.5, 0.5, 0.2591], ["Zn", "2c", 0.5, 0, 0.6301], ["As", "1a", 0, 0, 0.4552], ["As", "1b", 0.5, 0.5, 0.805], ["O", "2c", 0.5, 0, 0.1365]], "relaxed_in": "r²SCAN", "starting_structure": "a calculated one from the Open Quantum Materials Database"}, "ground_state": {"method": "r²SCAN", "program": "our DFT code", "energy_above_hull_meV_per_atom": 3, "magnetic_order": "ferrimagnetic", "kind_of_order_is_decided_in_this_method": false}, "notes_on_the_results": {"notes": ["The remaining notes are on the crystal's structure and ground state.", "The magnetic order is undecided, since the lowest states are too close to rank with confidence.", "A distortion to a lower symmetry shifts atoms by up to 0.03 Å, which is averaged out in the structure that is given."]}, "run_times": {"this_property": ["Our DFT code, r²SCAN single point with Bader charges (16 atoms, 300 k-points, spin-polarised): 19 min on 16 vCPUs (Intel Xeon)."]}}